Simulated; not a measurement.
{"formula": "Zr7Ir3", "space_group": "P6_3mc", "property": "plasma frequency and Fermi velocity", "method": {"name": "r²SCAN", "program": "The DFT code and BoltzTraP2 26.3.1", "known_error": "In our tests on 28 metals, its plasma frequencies missed the measured ones by 13% in the median and were mostly too high, most of all in the magnets Fe and FeSn, at 1.7 and 2.6 times the measured."}, "notes": ["BoltzTraP2 interpolated the bands from 288 irreducible k-points. The sums over the Fermi surface are at 300 K, without spin–orbit coupling. The plasma frequency is Drude's, unscreened. All electrons are taken to have one mean free path λ, which isn't calculated. Correlations that make electrons heavier are left out."], "values": {"plasma_frequency_eV": 1.73, "rms_fermi_velocity_1e5_m_per_s": 1.7, "resistivity_times_mean_free_path_1e-16_ohm_m2": 29.4, "lowest_plasma_frequency_eV": 1.67, "highest_plasma_frequency_eV": 1.76, "resistivity_times_mean_free_path_along_best_axis_1e-16_ohm_m2": 29.3, "resistivity_times_mean_free_path_along_worst_axis_1e-16_ohm_m2": 29.5}, "structure": {"cell": {"a": 9.231, "c": 5.743}, "sites": [["Zr", "2b", "1/3", "2/3", 0], ["Zr", "6c", 0.1322, 0.8678, 0.195], ["Zr", "6c", 0.4633, 0.5367, 0.4885], ["Ir", "6c", 0.1891, 0.8109, 0.745]], "relaxed_in": "r²SCAN", "starting_structure": "a calculated one from the Alexandria database"}, "ground_state": {"method": "r²SCAN", "program": "dft", "energy_above_hull_meV_per_atom": 28, "magnetic_order": "none"}, "notes_on_the_results": {"notes": ["The plasma frequency is 1.76 eV in the ab plane and 1.67 along c, with a root mean square of 1.73. On their own k-mesh, these sums have 0.84 states per eV and atom at the Fermi level.", "The resistivity times λ is 29.5 × 10⁻¹⁶ Ω m² in the ab plane and 29.3 along c, with a harmonic mean of 29.4."]}, "run_times": {"this_property": ["r²SCAN single point with band energies, 7 runs (20 atoms, 175 k-points): from 29 s (bands at 25 k-points) to 3.2 min (bands at 320 k-points) on 16 vCPUs, summing to 12 min.", "BoltzTraP2, band interpolation and Boltzmann transport, 4 runs (20 atoms, 14 bands): from 3 s (56 irreducible k-points) to 5 s (288 irreducible k-points) on 4 vCPUs (AMD EPYC), summing to 17 s.", "Together these used 3.2 vCPU-hours."]}}